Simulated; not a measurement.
{"formula": "MgH4S2I2", "space_group": "Cmm2", "property": "refractive index and optical absorption", "method": {"name": "r²SCAN+rVV10 by independent particles, moved to HSE06's gap, without excitons, local fields, phonons or spin–orbit coupling", "program": "dft", "known_error": "In our tests on 54 crystals with direct gaps over 1.2 eV, it missed the refractive index measured below the gap by 3% on average, while Abbe numbers were about a quarter too high, and absorption near the edge was often only half the measured."}, "notes": ["Local fields would lower the index and the absorption most for light polarised perpendicular to its chains. If p, d or f levels of I form a band edge, spin–orbit coupling mixes them, which can shrink the spread between polarisations.", "The remaining notes are on the crystal's structure and ground state.", "The gap in r²SCAN+rVV10 is typically 20 to 30% too narrow, by our tests.", "With spin–orbit coupling a gap in r²SCAN+rVV10 is usually too narrow, so it needn't be nearer the real one than the gap without."], "caution": "Some of these results are doubtful; see the notes after them.", "values": {"refractive_index_at_long_wavelengths": 1.93, "electronic_permittivity": 3.73, "refractive_index_at_589_nm": 1.98, "refractive_index_at_589_nm_by_polarisation": {"along a": 1.93, "along b": 2.03, "along c": 1.99}, "birefringence_at_long_wavelengths": 0.095, "birefringence_at_589_nm": 0.103, "abbe_number": 25, "onset_of_direct_absorption_at_1_per_μm_eV": 4.91, "onset_above_band_gap_eV": 0.16, "onset_of_direct_absorption_at_10_per_μm_eV": 5.26, "direct_absorption_at_589_nm_per_μm": 0, "efficiency_of_an_ideal_solar_cell_0.5_μm_thick_by_direct_absorption_percent": 0.0}, "structure": {"cell": {"a": 9.049, "b": 10.057, "c": 4.113}, "sites": [["Mg", "2a", 0, 0, 0], ["H", "8f", 0.1732, 0.4024, 0.1466], ["S", "4d", 0.2891, 0, 0.9356], ["I", "4e", 0, 0.2041, 0.4909]], "relaxed_in": "r²SCAN+rVV10", "starting_structure": "a guess, made by putting other elements into another crystal's structure, and relaxing or resizing it with learned potentials"}, "ground_state": {"method": "r²SCAN+rVV10", "program": "dft", "energy_above_hull_meV_per_atom": 0, "magnetic_order": "none"}, "notes_on_the_results": {"notes": ["Every transition is moved up by 0.47 eV, which makes the least direct gap 4.76 eV, as in HSE06. That is also its band gap, to within 0.02 eV.", "The transition across r²SCAN+rVV10's least direct gap, at Γ, is allowed: its Kane energy 2|p|²/m is 3.04 eV, as a mean over polarisations (9.1 along a, 0.00 along b and 0.00 along c).", "Some polarisation reaches 1 per μm at 4.79 eV, and at 5.21 eV all of them do, a spread of 0.42 eV. By axis, it is first reached at 4.79 eV along a, 5.21 eV along b and 5.11 eV along c.", "Up to 12 eV, the mean ε₂, smoothed by 0.1 eV, has peaks of 6.1 at 7.0 eV and 5.2 at 9.8 eV.", "Spin–orbit coupling, which is left out, narrows the least direct gap by 0.19 eV, and may move the onsets by as much.", "The onsets share the error of HSE06's gap. In our tests on crystals other than halides to which it gave 4 to 6 eV, HSE06 missed 14 measured band gaps by 0.4 eV on average, nearly always too narrow, and 28 edges of absorption by as much, either way.", "The remaining notes are on the crystal's structure and ground state.", "The crystal's relaxation began in space group P1 with 9 atoms in the primitive cell, and ended within 0.03 Å of the higher symmetry of space group Cmm2."]}, "run_times": {"this_property": ["HSE06 single point with band energies (9 atoms, 32 k-points, bands at 6 k-points): 14 s on 16 vCPUs (AMD EPYC).", "r²SCAN+rVV10 single point with independent-particle optics (9 atoms, 80 k-points, 20-point k-mesh for the optics, 67 bands, k·p interpolation between the k-points): 45 s on 4 vCPUs (AMD EPYC).", "r²SCAN+rVV10 single point with independent-particle optics (9 atoms, 80 k-points, 1 k-point for the optics, 20 empty bands): 36 s on 4 vCPUs (AMD EPYC).", "Together these used 9.1 vCPU-minutes."]}}